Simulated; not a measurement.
{"formula": "BaZnPF", "space_group": "P4/nmm", "property": "surface energy and band edges", "of": {"face": "(1 0 1)", "termination": "P, with ZnF at 0.56 Å beneath it as cut"}, "method": {"name": "r²SCAN on a slab, with HSE06 for the band edges that are marked so", "program": "dft", "known_error": "In our tests on ten faces, ionisation energies were on average 0.4 eV off in HSE06 and 0.8 in r²SCAN, and up to 1.1 and 1.7 too low (MgO), and seven faces' affinities 0.3 and 0.4 eV off on average, and up to 0.9 and 1.2; the surface energy is untested."}, "notes": ["The cut breaks 9.3 Ba–P (3.41 Å), 4.7 Ba–F (2.62 Å), 4.7 Zn–P (2.50 Å) and 4.7 Zn–Zn (2.93 Å) bonds per nm², for the two new faces together.", "The Zn–Zn pairs were taken for bonds by their distances alone. Here those atoms are at most weakly bonded to each other, so those pairs are better read as contacts.", "The slab is bare and stoichiometric. A learned potential (PET-OMat) chose its cut and starting positions, from which r²SCAN relaxed it, with its middle held. A reconstruction may have been missed."], "structure": {"origin_choice": 2, "cell": {"a": 4.141, "c": 9.497}, "sites": [["Ba", "2c", 0.25, 0.25, 0.3312], ["Zn", "2a", 0.75, 0.25, 0], ["P", "2c", 0.25, 0.25, 0.8531], ["F", "2b", 0.75, 0.25, 0.5]], "relaxed_in": "r²SCAN", "starting_structure": "a measured one from the Crystallography Open Database", "slab": {"atoms": 40, "thickness_A": 19.0, "surface_cell": {"a": 4.14, "b": 10.36, "gamma": 90.0}}}, "values": {"surface_energy_J_per_m2": 0.62, "ionisation_energy_eV": 4.29, "electron_affinity_eV": 3.57, "ionisation_energy_hse06_eV": 4.55, "electron_affinity_hse06_eV": 3.33, "gap_at_face_eV": 0.72, "tensile_surface_stress_averaged_over_directions_N_per_m": 0.7, "outer_atoms_move_out_from_slab_middle_A": {"P": -0.13}}, "ground_state": {"method": "r²SCAN", "program": "dft", "energy_above_hull_meV_per_atom": 0, "magnetic_order": "none"}, "notes_on_the_results": {"notes": ["Another cut of this face gives 0.67 J/m².", "The remaining notes are on the crystal's structure and ground state.", "At its size, the gap in r²SCAN is typically 20 to 40% too narrow, by our tests, and can be under half the real one."]}, "run_times": {"this_property": ["The learned potential PET-OMat, first guess at the structure, which DFT may not use (8 atoms): 11 s on 4 vCPUs (AMD EPYC).", "The learned potential PET-OMat, screening and relaxations of candidate slabs, 3 runs (at most 128 atoms): from 23 s (1 face) to 3.8 min (12 faces) on 16 vCPUs (AMD EPYC), summing to 5.0 min.", "r²SCAN relaxation in a fixed cell, 8 runs (cell with vacuum): from 18 s (24 atoms, 18 k-points, 5 steps) to 50 s (48 atoms, 12 k-points, 4 steps) on 16 vCPUs (AMD EPYC), summing to 4.0 min.", "r²SCAN single point, 8 runs (21 k-points, cell with vacuum): from 12 s (24 atoms) to 24 s (48 atoms) on 16 vCPUs (AMD EPYC), summing to 2.4 min.", "r²SCAN single point, 7 runs: from 14 s (8 atoms, 189 k-points) to 49 s (32 atoms, 8 k-points, cell with vacuum) on 4 vCPUs (AMD EPYC), summing to 3.4 min.", "r²SCAN single point with band energies, 4 runs (21 k-points, bands at 21 k-points, cell with vacuum): from 37 s to 48 s (both of those: 40 atoms) on 16 vCPUs (AMD EPYC), summing to 2.9 min.", "r²SCAN single point with band energies (8 atoms, 147 k-points, bands at 1 k-point): 9 s on 4 vCPUs (AMD EPYC).", "HSE06 single point (8 atoms, 147 k-points): 18 s on 16 vCPUs (AMD EPYC).", "HSE06 single point, 4 runs (8 k-points, cell with vacuum): from 7.2 min (24 atoms) to 31 min (32 atoms) on 16 vCPUs (AMD EPYC), summing to 63 min.", "Together these used 21 vCPU-hours.", "These runs were for 4 cuts of its faces together."]}}